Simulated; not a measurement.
{"formula": "Y2RhIn3", "space_group": "Pmm2", "property": "Bader charges", "method": {"name": "r²SCAN, with Bader's analysis of the density", "program": "our DFT code", "known_error": "In our tests on over 100 crystals, our DFT code's and VASP's mean charges of an element differed by 0.01 e in the median, and by about 0.3 e at most, in perchlorates, where our DFT code's match a calculation with all the electrons."}, "notes": ["Sites are numbered by element in the order of the structure's list, and are given only where an element's atoms differ by 0.05 e or more.", "A Bader charge is not an oxidation state: in a salt it's usually smaller, and in an alloy it also counts how the atoms share the space.", "Our own script averages the atoms' charges, and gives any maximum of the density on a bond between two like atoms of a non-metal or metalloid to those atoms.", "Electrons between the atoms, as in an electride, count as an atom's unless the density has a maximum there."], "structure": {"cell": {"a": 3.637, "b": 4.759, "c": 8.288}, "sites": [["Y", "1a", 0, 0, 0], ["Y", "1b", 0, 0.5, 0.4273], ["Rh", "1c", 0.5, 0, 0.2793], ["In", "1c", 0.5, 0, 0.6038], ["In", "1d", 0.5, 0.5, 0.1279], ["In", "1d", 0.5, 0.5, 0.7883]], "relaxed_in": "r²SCAN", "starting_structure": "a calculated one from the Alexandria database"}, "values": {"mean_charges_e": {"Y": 1.63, "Rh": -1.44, "In": -0.61}, "charges_of_unlike_sites_e": {"Y1": 1.6, "Y2": 1.66, "In1": -0.51, "In2": -0.62, "In3": -0.69}, "mean_basin_volumes_Å3": {"Y": 17.0, "Rh": 25.9, "In": 27.8}}, "ground_state": {"method": "r²SCAN", "program": "our DFT code", "energy_above_hull_meV_per_atom": 114, "magnetic_order": "none"}, "run_times": {"this_property": ["Our DFT code, r²SCAN single point with Bader charges (6 atoms, 630 k-points): 33 s on 4 vCPUs (AMD EPYC)."]}}